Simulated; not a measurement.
{"formula": "SrSnSe2", "space_group": "P2_1/m", "property": "Bader charges", "method": {"name": "r²SCAN+rVV10, with Bader's analysis of the density", "program": "our DFT code", "known_error": "In our tests on over 100 crystals, our DFT code's and VASP's mean charges of an element differed by 0.01 e in the median, and by about 0.3 e at most, in perchlorates, where our DFT code's match a calculation with all the electrons."}, "notes": ["Sites are numbered by element in the order of the structure's list, and are given only where an element's atoms differ by 0.05 e or more.", "A Bader charge is not an oxidation state: in a salt it's usually smaller, and in an alloy it also counts how the atoms share the space.", "Our own script averages the atoms' charges, and gives any maximum of the density on a bond between two like atoms of a non-metal or metalloid to those atoms.", "The values leave out spin–orbit coupling."], "caution": "The crystal's structure or ground state is in some doubt; see the notes after the results.", "values": {"mean_charges_e": {"Sr": 1.5, "Sn": 0.91, "Se": -1.2}, "charges_of_unlike_sites_e": {"Se1": -1.01, "Se2": -1.4}, "mean_basin_volumes_Å3": {"Sr": 19.3, "Sn": 25.4, "Se": 36.1}}, "structure": {"cell": {"a": 4.396, "b": 4.315, "c": 12.319, "beta": 90.78}, "sites": [["Sr", "2e", 0.2524, 0.25, 0.1286], ["Sn", "2e", 0.2283, 0.25, 0.6245], ["Se", "2e", 0.1962, 0.25, 0.3778], ["Se", "2e", 0.246, 0.25, 0.8729]], "relaxed_in": "r²SCAN+rVV10", "starting_structure": "a calculated one from the Open Quantum Materials Database"}, "ground_state": {"method": "r²SCAN+rVV10", "program": "our DFT code", "energy_above_hull_meV_per_atom": 41, "magnetic_order": "none"}, "notes_on_the_results": {"notes": ["The remaining notes are on the crystal's structure and ground state.", "Another structure of this formula, one from Alexandria in space group Cm, lies 23 meV per atom below the crystal.", "At its size, the gap in r²SCAN+rVV10 is typically 20 to 40% too narrow, by our tests, and can be under half the real one."]}, "run_times": {"this_property": ["Our DFT code, r²SCAN+rVV10 single point with Bader charges (8 atoms, 168 k-points): 44 s on 4 vCPUs (Intel Xeon)."]}}